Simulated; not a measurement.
{"material": "amorphous MgTiO₃ on Si", "family": "amorphous insulators on silicon, germanium and other cubic channels", "design": {"channel": "Si", "host": "Mg", "guest": "Ti", "share": 0.5, "nitrogen": 0}, "what": "one cell of amorphous MgTiO₃", "formula": "Mg23Ti23O69", "method": "Quenched from the melt with the learned potential PET-MAD, which also gave the vibrations, and relaxed with its cell in r²SCAN (our DFT code). The gap with vibrations is from one snapshot, so its difference from the gap at rest is noisy. A gap is at Γ. It passes over one filled level for every 20 anions, and up to as many empty ones that are spread over fewer than ten atoms. The optical permittivity is from r²SCAN in VASP.", "check_against_measurements": {"summary": "This method failed its check, against internal photoemission from one group on 12 channels and photoemission from seven groups on silicon. Between channels, a change in the insulator's conduction edge over the channel's valence edge was 0.68 eV off (root mean square), where 0.5 was allowed and predicting no change gives 0.70. A change of insulator was 0.69 eV off for electrons, against 0.64, and 0.87 for holes, against 0.92. Without silica, both were about twice as far off as predicting no change. Against internal photoemission, the conduction edges of insulators other than silica lay 0.5 eV too low on silicon, on average, and 0.5 eV too high on germanium. Barriers for holes were 0.7 eV too high on average, and Al₂O₃'s and HfO₂'s on silicon 0.9 to 2.3 eV too high. Nine of the alloy channels weren't compared, SiGe among them. The channel's gap, which the barrier for electrons subtracts, is unchecked, as are the density, the permittivity and the bonds.", "properties": {}}, "caveats": ["By our own rule, a cell is partly crystallised if its cations' strongest Bragg peak is over half a perfect crystal's. Glassy ones have 0.15 to 0.4 of it, and some lie between.", "The hybrid's gaps of these glasses can miss those of real films by about 2 eV either way. Silica's is 9.9 eV against a measured 8.9 (Afanas'ev and Stesmans, 2000)."], "quench_ps": 14.7, "partly_crystallised": false, "density_g_cm3": 3.393, "optical_permittivity_zz": 4.041, "gap_ev": {"r2scan": 3.289, "hse06": 4.741, "dielectric_dependent_pbe0": 5.488, "dielectric_dependent_pbe0_with_vibrations": 5.042}, "cations": {"Mg": {"anions_around": 5.043, "median_bond_angstrom": 2.055}, "Ti": {"anions_around": 5.348, "median_bond_angstrom": 1.926}}, "largest_force_left_ev_angstrom": 0.034, "structure_from_learned_potential": {"lattice_angstrom": [[11.08, 0.0, 0.0], [0.0, 11.08, 0.0], [0.0, 0.0, 11.08]], "sites_fractional": [["O", 0.1535, 0.5734, 0.3599], ["O", 0.9664, 0.6387, 0.211], ["O", 0.3336, 0.9727, 0.0578], ["O", 0.1875, 0.4553, 0.5729], ["Mg", 0.2686, 0.3966, 0.4086], ["O", 0.5701, 0.2188, 0.6053], ["O", 0.4243, 0.8282, 0.6111], ["Mg", 0.9348, 0.2453, 0.0876], ["Ti", 0.8833, 0.6853, 0.084], ["Mg", 0.9364, 0.179, 0.7442], ["O", 0.6661, 0.2731, 0.2682], ["Mg", 0.2546, 0.9859, 0.8757], ["Ti", 0.1048, 0.5987, 0.5175], ["O", 0.3718, 0.0939, 0.6291], ["Mg", 0.7008, 0.3573, 0.8426], ["O", 0.1972, 0.0628, 0.2545], ["Mg", 0.4204, 0.6854, 0.4995], ["Ti", 0.5051, 0.6849, 0.2422], ["Mg", 0.3278, 0.5047, 0.6851], ["Mg", 0.419, 0.1965, 0.4754], ["O", 0.4979, 0.5634, 0.6217], ["O", 0.9341, 0.111, 0.9132], ["O", 0.7397, 0.4281, 0.4535], ["O", 0.6535, 0.9665, 0.5397], ["Ti", 0.8, 0.2994, 0.3569], ["Ti", 0.469, 0.4197, 0.9576], ["O", 0.7388, 0.6282, 0.581], ["O", 0.4966, 0.6427, 0.076], ["O", 0.7069, 0.44, 0.6907], ["O", 0.6131, 0.546, 0.278], ["O", 0.2629, 0.7161, 0.0617], ["Mg", 0.5769, 0.3908, 0.5572], ["O", 0.1124, 0.211, 0.74], ["Ti", 0.2014, 0.5709, 0.9361], ["Ti", 0.6268, 0.1234, 0.186], ["O", 0.7219, 0.7544, 0.1077], ["Ti", 0.6338, 0.593, 0.7133], ["Ti", 0.903, 0.0718, 0.4626], ["O", 0.3511, 0.5416, 0.8801], ["O", 0.8045, 0.1126, 0.1172], ["O", 0.1622, 0.5206, 0.1068], ["O", 0.241, 0.2182, 0.4608], ["O", 0.1252, 0.3306, 0.2883], ["O", 0.4409, 0.0207, 0.4236], ["Mg", 0.0856, 0.3822, 0.6954], ["Ti", 0.697, 0.1099, 0.6351], ["O", 0.6785, 0.7235, 0.8114], ["O", 0.5986, 0.1075, 0.0169], ["O", 0.0419, 0.7541, 0.5208], ["O", 0.752, 0.1872, 0.7785], ["Ti", 0.0032, 0.6857, 0.7973], ["Ti", 0.2793, 0.7987, 0.7083], ["Ti", 0.9516, 0.9446, 0.9256], ["Ti", 0.7553, 0.1331, 0.9517], ["O", 0.1669, 0.6897, 0.8048], ["Ti", 0.2123, 0.6658, 0.2192], ["O", 0.7646, 0.1772, 0.4786], ["O", 0.3616, 0.6513, 0.3134], ["O", 0.9471, 0.1918, 0.3472], ["O", 0.4523, 0.3657, 0.4379], ["Mg", 0.1935, 0.262, 0.8942], ["Mg", 0.5074, 0.3822, 0.2672], ["O", 0.2659, 0.6648, 0.5945], ["Mg", 0.0082, 0.4782, 0.2872], ["O", 0.3364, 0.4026, 0.2372], ["O", 0.5707, 0.0311, 0.7339], ["O", 0.9574, 0.8444, 0.7813], ["O", 0.9891, 0.6455, 0.9507], ["O", 0.3362, 0.1384, 0.8661], ["O", 0.1407, 0.8041, 0.2547], ["O", 0.5548, 0.3987, 0.0891], ["O", 0.1088, 0.9572, 0.9625], ["O", 0.4512, 0.839, 0.2004], ["Mg", 0.0199, 0.9079, 0.6157], ["Mg", 0.7609, 0.9257, 0.1099], ["Mg", 0.4195, 0.1511, 0.0254], ["Ti", 0.7006, 0.615, 0.4101], ["O", 0.0715, 0.058, 0.4932], ["O", 0.4642, 0.1524, 0.2023], ["Mg", 0.1553, 0.9364, 0.1302], ["Ti", 0.858, 0.474, 0.5918], ["O", 0.1863, 0.932, 0.6926], ["Mg", 0.6339, 0.8975, 0.8295], ["O", 0.8731, 0.378, 0.2226], ["Mg", 0.9751, 0.7791, 0.3491], ["O", 0.1071, 0.259, 0.0542], ["O", 0.6564, 0.9791, 0.2488], ["O", 0.5931, 0.5245, 0.8753], ["Mg", 0.702, 0.8797, 0.3903], ["Ti", 0.403, 0.8212, 0.032], ["O", 0.8015, 0.7187, 0.3563], ["Mg", 0.7313, 0.4198, 0.1144], ["O", 0.5729, 0.7339, 0.4044], ["O", 0.3313, 0.3267, 0.0097], ["Ti", 0.4853, 0.9751, 0.5734], ["O", 0.774, 0.567, 0.0214], ["O", 0.9277, 0.859, 0.0741], ["O", 0.7897, 0.3035, 0.9849], ["O", 0.7686, 0.9595, 0.925], ["Ti", 0.2149, 0.3636, 0.1391], ["O", 0.5527, 0.8317, 0.9677], ["O", 0.9579, 0.5081, 0.46], ["O", 0.9191, 0.3355, 0.6449], ["Mg", 0.196, 0.1177, 0.6144], ["Ti", 0.6363, 0.6709, 0.9807], ["Mg", 0.3817, 0.0025, 0.2558], ["O", 0.8801, 0.9336, 0.3869], ["O", 0.8802, 0.0438, 0.632], ["O", 0.9775, 0.5662, 0.6836], ["Ti", 0.1265, 0.1679, 0.3547], ["O", 0.3474, 0.8347, 0.852], ["O", 0.5343, 0.2922, 0.8702], ["O", 0.1393, 0.4438, 0.8574], ["O", 0.368, 0.3317, 0.7037], ["Ti", 0.4432, 0.2017, 0.7481]]}, "structure_after_r2scan": {"lattice_angstrom": [[11.194, 0.255, 0.003], [0.255, 11.028, -0.225], [0.003, -0.225, 10.968]], "sites_fractional": [["O", 0.149, 0.5703, 0.3583], ["O", 0.9534, 0.6333, 0.2113], ["O", 0.3394, 0.9762, 0.0601], ["O", 0.1866, 0.4552, 0.572], ["Mg", 0.264, 0.3936, 0.4074], ["O", 0.5668, 0.2177, 0.605], ["O", 0.4236, 0.8283, 0.6119], ["Mg", 0.9346, 0.2457, 0.0768], ["Ti", 0.8816, 0.681, 0.0794], ["Mg", 0.9372, 0.1808, 0.7465], ["O", 0.6624, 0.278, 0.2689], ["Mg", 0.2536, 0.9867, 0.8836], ["Ti", 0.0984, 0.5956, 0.5182], ["O", 0.3732, 0.0914, 0.6289], ["Mg", 0.6975, 0.3601, 0.8424], ["O", 0.2007, 0.0543, 0.254], ["Mg", 0.42, 0.6802, 0.4998], ["Ti", 0.5073, 0.6866, 0.2453], ["Mg", 0.3276, 0.5016, 0.6833], ["Mg", 0.4186, 0.1949, 0.4814], ["O", 0.4976, 0.5569, 0.6197], ["O", 0.9318, 0.1148, 0.9203], ["O", 0.7414, 0.429, 0.4513], ["O", 0.6591, 0.9623, 0.5416], ["Ti", 0.8015, 0.2973, 0.3519], ["Ti", 0.4657, 0.4223, 0.957], ["O", 0.7361, 0.6266, 0.586], ["O", 0.4993, 0.649, 0.0732], ["O", 0.7094, 0.436, 0.6879], ["O", 0.6327, 0.5559, 0.2662], ["O", 0.2606, 0.7273, 0.0703], ["Mg", 0.5822, 0.3854, 0.5471], ["O", 0.1112, 0.2097, 0.7401], ["Ti", 0.1986, 0.5769, 0.9346], ["Ti", 0.6279, 0.1273, 0.1864], ["O", 0.7253, 0.7592, 0.1049], ["Ti", 0.6307, 0.5888, 0.7134], ["Ti", 0.9087, 0.0725, 0.4584], ["O", 0.3497, 0.5435, 0.8821], ["O", 0.7986, 0.1156, 0.1199], ["O", 0.1621, 0.528, 0.103], ["O", 0.2418, 0.2158, 0.4611], ["O", 0.125, 0.3262, 0.2834], ["O", 0.4496, 0.0183, 0.4229], ["Mg", 0.0867, 0.3805, 0.6914], ["Ti", 0.6982, 0.1088, 0.6311], ["O", 0.679, 0.7199, 0.8145], ["O", 0.5957, 0.1106, 0.0177], ["O", 0.0386, 0.7546, 0.5247], ["O", 0.7527, 0.1864, 0.7779], ["Ti", 0.0044, 0.6898, 0.7943], ["Ti", 0.2816, 0.7976, 0.7072], ["Ti", 0.9547, 0.9466, 0.9334], ["Ti", 0.7496, 0.1368, 0.951], ["O", 0.1653, 0.6928, 0.8035], ["Ti", 0.2185, 0.6584, 0.2249], ["O", 0.7648, 0.1762, 0.4763], ["O", 0.3663, 0.651, 0.317], ["O", 0.9506, 0.1932, 0.3481], ["O", 0.448, 0.3609, 0.4371], ["Mg", 0.2009, 0.2692, 0.8856], ["Mg", 0.4891, 0.3556, 0.2601], ["O", 0.2679, 0.663, 0.5939], ["Mg", 0.003, 0.4748, 0.2854], ["O", 0.3263, 0.4135, 0.2388], ["O", 0.5719, 0.0333, 0.7345], ["O", 0.9596, 0.8507, 0.7831], ["O", 0.9907, 0.6426, 0.9453], ["O", 0.3388, 0.1339, 0.8676], ["O", 0.1352, 0.7944, 0.2643], ["O", 0.5461, 0.4025, 0.0924], ["O", 0.1105, 0.954, 0.9703], ["O", 0.452, 0.84, 0.206], ["Mg", 0.0225, 0.9114, 0.6205], ["Mg", 0.7646, 0.9284, 0.1082], ["Mg", 0.4173, 0.1494, 0.0292], ["Ti", 0.7039, 0.6197, 0.4108], ["O", 0.0756, 0.0565, 0.4898], ["O", 0.4618, 0.1651, 0.2085], ["Mg", 0.1653, 0.9134, 0.1336], ["Ti", 0.8575, 0.4743, 0.5914], ["O", 0.1872, 0.9344, 0.6956], ["Mg", 0.6361, 0.8992, 0.8328], ["O", 0.8698, 0.3748, 0.2215], ["Mg", 0.973, 0.7756, 0.3489], ["O", 0.1059, 0.2696, 0.0435], ["O", 0.6546, 0.9824, 0.2464], ["O", 0.5907, 0.5239, 0.875], ["Mg", 0.707, 0.8852, 0.3854], ["Ti", 0.4066, 0.8189, 0.032], ["O", 0.8021, 0.7255, 0.37], ["Mg", 0.7204, 0.4303, 0.1262], ["O", 0.5708, 0.7339, 0.4091], ["O", 0.3324, 0.3279, 0.0094], ["Ti", 0.4896, 0.9704, 0.5732], ["O", 0.7748, 0.5629, 0.0184], ["O", 0.9283, 0.8565, 0.0741], ["O", 0.7808, 0.3053, 0.9881], ["O", 0.7712, 0.9618, 0.9238], ["Ti", 0.2114, 0.3669, 0.1341], ["O", 0.5536, 0.837, 0.9702], ["O", 0.9563, 0.5081, 0.4584], ["O", 0.9221, 0.3352, 0.6429], ["Mg", 0.1983, 0.1117, 0.6132], ["Ti", 0.6393, 0.6721, 0.9798], ["Mg", 0.3868, 0.0087, 0.2544], ["O", 0.8816, 0.9377, 0.3732], ["O", 0.8848, 0.0445, 0.6279], ["O", 0.978, 0.5668, 0.6802], ["Ti", 0.1285, 0.1659, 0.3538], ["O", 0.347, 0.8284, 0.8555], ["O", 0.5363, 0.2922, 0.8677], ["O", 0.1438, 0.4487, 0.8519], ["O", 0.3558, 0.3273, 0.7151], ["Ti", 0.4423, 0.1976, 0.7521]]}, "run_times": ["r²SCAN and HSE06 on the channel's crystal in our DFT code (8 atoms): 26 s on 16 vCPUs (Intel Xeon).", "melt, quench and vibrations of the glass with PET-MAD, 6 runs (115 atoms): 2,374 to 3,459 s each on 4 vCPUs (AMD EPYC).", "r²SCAN relaxation of the glass in our DFT code, 6 runs (115 atoms): 113 to 442 s each on 16 vCPUs (AMD EPYC, Intel Xeon).", "levels of the glass in our DFT code, once with HSE06 and twice with dielectric-dependent PBE0, 6 runs (115 atoms): 313 to 863 s each on 16 vCPUs (AMD EPYC, Intel Xeon).", "melt and quench of the insulator on the channel with PET-MAD, 10 runs (229 atoms): 734 to 1,355 s each on 16 vCPUs (AMD EPYC, Intel Xeon).", "r²SCAN relaxation of the stack in our DFT code, 10 runs (229 atoms): 130 to 315 s each on 16 vCPUs (AMD EPYC, Intel Xeon)."]}